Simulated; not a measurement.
{"formula": "WFe2B4", "space_group": "Immm", "property": "magnetic moments under pressure", "method": {"name": "r²SCAN, from cells of slightly less and more volume with the shape and atoms relaxed, at 0 K", "program": "dft", "known_error": "In our tests of r²SCAN on three strongly magnetic metals, the net moment's fall with pressure was within 12% of the measured one in two of them, but three times too small in YFe₂, and in 29 crystals whose d ln m/d ln V was 1 or more, another meta-GGA found no magnetic order in half, and typically differed by a factor of two in the rest."}, "notes": ["The values leave out spin–orbit coupling.", "The remaining notes are on the crystal's structure and ground state.", "r²SCAN puts the magnetic metals Cr, Fe and Co too low in energy beside many of their compounds, so one that has been made can seem unstable, most of all where that element is among its competing phases.", "r²SCAN can give a metal moments that are too large, or that the real one lacks, and can choose the wrong order."], "caution": "The crystal's structure or ground state is in some doubt; see the notes after the results.", "structure": {"cell": {"a": 2.967, "b": 3.11, "c": 12.685}, "sites": [["W", "2a", 0, 0, 0], ["Fe", "4j", 0.5, 0, 0.184], ["B", "4i", 0, 0, 0.4271], ["B", "4j", 0.5, 0, 0.35]], "relaxed_in": "r²SCAN", "starting_structure": "a calculated one, made by putting other elements into a structure from the Materials Project or the Crystallography Open Database and relaxing it with the learned potential PET-OMat"}, "values": {"log_moment_slope_with_log_volume": 2.68, "hydrostatic_bulk_modulus_GPa": 269}, "ground_state": {"method": "r²SCAN", "program": "dft", "energy_above_hull_meV_per_atom": 56, "magnetic_order": "antiferromagnetic"}, "notes_on_the_results": {"notes": ["With 2% less and more volume (steps of 0.02 in ln V), and the shape and atoms relaxed, in the same magnetic order, the pressure changes by +5.62 and −5.14 GPa, which is a bulk modulus of 269 GPa. Each 1% of volume changes a by 0.30%, b by 0.35% and c by 0.36%.", "The integral of the spin density's size, which is 0.62 μB per atom, changes by −5.48% when squeezed and by +5.24% when stretched, so d ln m/d ln V is 2.68.", "The remaining notes are on the crystal's structure and ground state.", "In its magnetic order, a distortion strains the crystal by up to 0.2%, which is averaged out in the structure that is given."]}, "run_times": {"this_property": ["r²SCAN relaxation in a fixed cell, 7 runs (14 atoms, 864 k-points, spin-polarised): from 31 s (1 step) to 71 s (4 steps) on 16 vCPUs (AMD EPYC), summing to 6.0 min."]}}